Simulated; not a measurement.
{"formula": "MnNi6Rh2", "space_group": "C2/m", "property": "magnetic ground state among collinear orders", "method": {"name": "r²SCAN", "program": "dft", "known_error": "On metals of V to Ni other than oxides and halides in our tests, it told rightly whether a magnet has a net moment or is an antiferromagnet in 82 of 96, made strong magnets' net moments 14% too large on average, and gave moments to 13 of 22 that have no magnetic order. Its competing phases and elements may have used any of our builds. Put on one zero, their energies agreed within 0.13 meV per atom in nine of ten, but about one magnetic run in fifty ended in another state."}, "notes": ["The moments are spins alone, and a site's is that within a sphere whose radius is about 0.4 of its atom's shortest bond.", "A label such as Ni1 counts that element's sites, in the structure's order.", "Moments that are too large can reverse the polarisation's sign, as they do in iron.", "In our tests r²SCAN made most magnetic metals' net moments too large, a few by over half. A weak moment can be several times too large, and even a large one may not be real."], "caution": "Some of these results are doubtful; see the notes after them.", "values": {"magnetic_order": "ferromagnetic", "kind_of_order_is_decided_in_this_method": true, "net_moment_μB_per_formula_unit": 9.62, "magnetisation_T": 1.06, "site_moments_μB": {"Mn": 3.56, "Ni1": 0.87, "Ni2": 0.87, "Ni3": 0.88, "Rh": 0.63}, "spin_polarisation_at_fermi_level_percent": -48, "list_of_orders": [{"order": "parallel spins", "energy_meV_per_magnetic_atom": 0}, {"order": "spins opposed in none of the Mn–Mn pairs at 3.56 Å and 1/6 at 5.73 Å", "energy_meV_per_magnetic_atom": 16.6}, {"order": "spins opposed in none of the Mn–Mn pairs at 3.56 Å and 1/3 at 5.73 Å", "energy_meV_per_magnetic_atom": 34}, {"order": "parallel spins on Mn with Ni1, Ni2, Ni3 and Rh opposed", "energy_meV_per_magnetic_atom": 37}, {"order": "spins opposed in all of the Mn–Mn pairs at 3.56 Å and 1/3 at 5.73 Å", "energy_meV_per_magnetic_atom": 66}]}, "structure": {"cell": {"a": 10.888, "b": 3.563, "c": 5.729, "beta": 108.51}, "sites": [["Mn", "2a", 0, 0, 0], ["Ni", "4i", 0.1162, 0, 0.6728], ["Ni", "4i", 0.2244, 0, 0.3308], ["Ni", "4i", 0.3285, 0, 0.0022], ["Rh", "4i", 0.4403, 0, 0.6629]], "relaxed_in": "r²SCAN", "starting_structure": "a calculated one from the Alexandria database"}, "ground_state": {"method": "r²SCAN", "program": "dft", "energy_above_hull_meV_per_atom": 40}, "notes_on_the_results": {"notes": ["By their coarse meshes of k-points, the list's energies can be several meV off.", "The polarisation is averaged over about 0.1 eV, and is negative since it favours the minority spin.", "This is the lowest state found from nine collinear starts. The list's distances and energies, per Mn or Ni atom, are from rougher runs with fewer k-points, on the structure relaxed from parallel spins. With the two compared states relaxed and with the full k-points, the best other state of short period (spins opposed in none of the pairs at 3.56 Å and 1/3 at 5.73 Å) lies 33 meV per Mn or Ni atom higher. An order that turns over less often, as with two layers up and two down, or unevenly, as with one spin in four, lies closer to parallel spins, at +15.3 meV per Mn or Ni atom with the full k-points, but isn't counted as the best other state. The list leaves out further states, from +38 up."]}}